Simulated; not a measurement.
{"formula": "Mn3NiRh2As3", "space_group": "Amm2", "property": "electric field gradients and quadrupole couplings", "method": {"name": "r²SCAN", "program": "our DFT code", "known_error": "In our tests on 74 crystals, none a known magnet or with a U, 83 quadrupole couplings lay typically 10% from the measured ones, but small ones can be far off, and in four salts with nearly degenerate d orbitals Fe's Mössbauer splittings were mostly 1.6 to 3 times too large."}, "notes": ["The gradients are for atoms at rest. Vzz is the tensor's principal value of largest size. A coupling is the size of eQVzz/h, for the isotope's tabulated quadrupole moment Q (Stone, IAEA, INDC(NDS)-0833, 2021). A site's number counts its element's sites in the structure's order.", "The gradient at Ni is less sure than the known error says. In our repeats of gradients over 0.3 × 10²¹ V/m² that passed our other checks, our DFT code's and VASP's sizes differed by over a quarter at 17 of 48 sites of Ni and 12 of 44 of Ir, against 4% of all others.", "The gradients are those of the magnetic state, whose order, uneven filling of the orbitals or slight distortion can give a site a gradient or an asymmetry that the structure's symmetry forbids. Where it makes a site's atoms differ, the largest is given. An NQR line leaves out the hyperfine field of that order, which would split it.", "The remaining notes are on the crystal's structure and ground state.", "r²SCAN can give a metal moments that are too large, or that the real one lacks, and can choose the wrong order.", "r²SCAN's large moments on Mn made several metals' volumes over 5% too large in our tests."], "caution": "Some of these results are doubtful; see the notes after them.", "values": {"sites": {"Mn1": {"Vzz_1e21_V_per_m2": 0.12, "asymmetry": 0.1, "isotope": "55Mn", "quadrupole_coupling_size_MHz": 0.959, "highest_NQR_line_MHz": 0.287}, "Mn2": {"Vzz_1e21_V_per_m2": -1.56, "asymmetry": 0.59, "isotope": "55Mn", "quadrupole_coupling_size_MHz": 12.4, "highest_NQR_line_MHz": 3.51}, "Ni": {"Vzz_1e21_V_per_m2": -0.98, "asymmetry": 0.65, "isotope": "61Ni", "quadrupole_coupling_size_MHz": 3.85, "highest_NQR_line_MHz": 2.06}, "Rh": {"Vzz_1e21_V_per_m2": -1.75, "asymmetry": 0.1}, "As1": {"Vzz_1e21_V_per_m2": -5.31, "asymmetry": 0.24, "Vzz_axis": "along a", "isotope": "75As", "quadrupole_coupling_size_MHz": 40.0, "highest_NQR_line_MHz": 20.2}, "As2": {"Vzz_1e21_V_per_m2": -0.75, "asymmetry": 0.79, "Vzz_axis": "along a", "isotope": "75As", "quadrupole_coupling_size_MHz": 5.65, "highest_NQR_line_MHz": 3.11}}}, "structure": {"cell": {"a": 3.717, "b": 11.173, "c": 6.316}, "sites": [["Mn", "2a", 0, 0, 0], ["Mn", "4d", 0, 0.2058, 0.3797], ["Ni", "2b", 0.5, 0, 0.3323], ["Rh", "4e", 0.5, 0.1264, 0.7079], ["As", "2a", 0, 0, 0.572], ["As", "4e", 0.5, 0.1627, 0.092]], "relaxed_in": "r²SCAN", "starting_structure": "a calculated one, made by putting other elements into a structure from the Materials Project or the Crystallography Open Database and relaxing it with the learned potential PET-OMat"}, "ground_state": {"method": "r²SCAN", "program": "our DFT code", "energy_above_hull_meV_per_atom": 11, "magnetic_order": "antiferromagnetic"}, "notes_on_the_results": {"notes": ["By Löwdin's projections, As1's p orbital along the axis of Vzz holds 1.28 electrons, and the two across it 1.28 each on average; As2's p orbital along the axis of Vzz holds 1.40 electrons, and the two across it 1.33 each on average. These counts move charge from anions to cations, so they compare only between sites with like neighbours, and to about 0.03 electron. In our tests an imbalance of under 0.2 electron followed the gradient poorly.", "At Mn1, Mn2, Ni and Rh, a coarser mesh of k-points may change the gradient by up to a quarter, or by 0.04 × 10²¹ V/m² where it is small."]}, "run_times": {"this_property": ["Our DFT code, r²SCAN single point with electric field gradients, 2 runs (18 atoms, spin-polarised): 59 s (384 k-points) and 1.9 min (720 k-points) on 16 vCPUs (AMD EPYC).", "Our DFT code, r²SCAN single point (18 atoms, 384 k-points, spin-polarised): 84 s on 16 vCPUs (AMD EPYC).", "Together these used 69 vCPU-minutes."]}}